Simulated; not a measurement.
{"formula": "Rb2ZrTiS5", "space_group": "Cmc2_1", "property": "electric field gradients and quadrupole couplings", "method": {"name": "r²SCAN+rVV10", "program": "dft", "known_error": "In our tests on 74 crystals, 83 quadrupole couplings of various elements lay typically 10% from the measured ones, and within 25% four times in five, though small ones can be far off."}, "notes": ["The gradients are for atoms at rest. Vzz is the tensor's principal value of largest size. A coupling is the size of eQVzz/h, for the isotope's tabulated quadrupole moment Q (Stone, IAEA, INDC(NDS)-0833, 2021). A site's number counts its element's sites in the structure's order.", "The remaining notes are on the crystal's structure and ground state.", "The gap in r²SCAN+rVV10 is typically 20 to 30% too narrow, by our tests."], "values": {"sites": {"Rb1": {"Vzz_1e21_V_per_m2": -5.82, "asymmetry": 0.22, "isotope": "87Rb", "quadrupole_coupling_size_MHz": 18.8, "highest_NQR_line_MHz": 9.47}, "Rb2": {"Vzz_1e21_V_per_m2": -2.2, "asymmetry": 0.3, "isotope": "87Rb", "quadrupole_coupling_size_MHz": 7.09, "highest_NQR_line_MHz": 3.6}, "Zr": {"Vzz_1e21_V_per_m2": 5.66, "asymmetry": 0.7, "isotope": "91Zr", "quadrupole_coupling_size_MHz": 24.1, "highest_NQR_line_MHz": 6.7}, "Ti": {"Vzz_1e21_V_per_m2": -3.34, "asymmetry": 0.67, "Vzz_axis": "towards a neighbouring S", "isotope": "49Ti", "quadrupole_coupling_size_MHz": 19.9, "highest_NQR_line_MHz": 4.07}, "S1": {"Vzz_1e21_V_per_m2": 2.33, "asymmetry": 0.42, "isotope": "33S", "quadrupole_coupling_size_MHz": 3.9, "highest_NQR_line_MHz": 2.01}, "S2": {"Vzz_1e21_V_per_m2": -3.51, "asymmetry": 0.21, "isotope": "33S", "quadrupole_coupling_size_MHz": 5.9, "highest_NQR_line_MHz": 2.97}, "S3": {"Vzz_1e21_V_per_m2": 2.8, "asymmetry": 0.6, "isotope": "33S", "quadrupole_coupling_size_MHz": 4.7, "highest_NQR_line_MHz": 2.49}, "S4": {"Vzz_1e21_V_per_m2": -2.75, "asymmetry": 0.53, "isotope": "33S", "quadrupole_coupling_size_MHz": 4.62, "highest_NQR_line_MHz": 2.42}, "S5": {"Vzz_1e21_V_per_m2": -2.21, "asymmetry": 0.05, "isotope": "33S", "quadrupole_coupling_size_MHz": 3.7, "highest_NQR_line_MHz": 1.85}}}, "structure": {"cell": {"a": 3.887, "b": 18.43, "c": 13.874}, "sites": [["Rb", "4a", 0, 0.1229, 0], ["Rb", "4a", 0, 0.1361, 0.3603], ["Zr", "4a", 0, 0.2082, 0.6525], ["Ti", "4a", 0, 0.4373, 0.2504], ["S", "4a", 0, 0.0481, 0.6587], ["S", "4a", 0, 0.3038, 0.0375], ["S", "4a", 0, 0.3168, 0.2893], ["S", "4a", 0, 0.3325, 0.6787], ["S", "4a", 0, 0.4948, 0.3846]], "relaxed_in": "r²SCAN+rVV10", "starting_structure": "a calculated one from the Alexandria database"}, "ground_state": {"method": "r²SCAN+rVV10", "program": "dft", "energy_above_hull_meV_per_atom": 54, "magnetic_order": "none"}, "run_times": {"this_property": ["r²SCAN+rVV10 single point with electric field gradients (18 atoms, 80 k-points): 17 s on 16 vCPUs (Intel Xeon)."]}}